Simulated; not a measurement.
{"series": "Ions by the loss of X from WHX5, in the gas", "what_changes": "the ligand X", "about": "These values are gathered from the members' own records, and the series may have further members that aren't given here. A pair of members is compared in the methods that have both. The methods disagree on it if two put it in opposite orders, each by more than any stated margin, and it's otherwise too close to tell if one is within that margin. Signs are counted likewise. A percentage is null where the mean size is within the margin. Agreement between methods doesn't show that they're right.", "quantities": [{"quantity": "the threshold at 0 K of dissociative attachment, with the electron on what is lost, in eV", "methods_and_checks": ["A threshold is the least energy that an electron has to bring for the parts at rest, with no barrier or resonance calculated, and a negative one means that the step gives out energy. Single points in PySCF, in a triple-zeta basis with diffuse functions (quadruple zeta for CCSD(T)), on ωB97X-D3(BJ) structures, with a shared spin–orbit shift and, unless the value is vertical, zero-point energy. A member may never have been made. Each ion has the lowest form that any start reached. Other isomers weren't searched for, and may lie lower. Thresholds of attachment aren't checked against measurements."], "members": [{"member": "e⁻ + WHEt5 → WHEt4 + C2H5⁻ (X = Et)", "note": "WHEt5 has 1 further W–H contact at a bonding distance (2.16 Å). WHEt4 has 1 further W–H contact at a bonding distance (2.22 Å).", "ωB97M-V": 1.74, "PBE0-D3(BJ)": 1.85, "r²SCAN-D4": 1.83, "B2GP-PLYP-D3(BJ)": 1.98}, {"member": "e⁻ + WHF5 → WHF4 + F⁻ (X = F)", "ωB97M-V": 0.89, "PBE0-D3(BJ)": 1.08, "r²SCAN-D4": 1.4, "B2GP-PLYP-D3(BJ)": 0.97, "CCSD(T)": 0.92}, {"member": "e⁻ + WHCl5 → WHCl4 + Cl⁻ (X = Cl)", "ωB97M-V": -1.53, "PBE0-D3(BJ)": -1.27, "r²SCAN-D4": -1.14, "B2GP-PLYP-D3(BJ)": -1.19, "CCSD(T)": -1.35}], "agreement": {"margin": 0.05, "all methods": {"on_each_member's_sign": {"agree": 3, "disagree": 0}, "on_each_pair's_order": {"agree": 3, "disagree": 0}}, "PBE0-D3(BJ) against ωB97M-V": {"on_each_member's_sign": {"agree": 3, "disagree": 0}, "on_each_pair's_order": {"agree": 3, "disagree": 0}, "mean_difference": 0.187, "mean_absolute_difference_as_percent_of_the_mean_size": 13.5, "mean_absolute_difference_in_changes_between_members_as_percent_of_their_mean_size": 4.6}, "r²SCAN-D4 against ωB97M-V": {"on_each_member's_sign": {"agree": 3, "disagree": 0}, "on_each_pair's_order": {"agree": 3, "disagree": 0}, "mean_difference": 0.33, "mean_absolute_difference_as_percent_of_the_mean_size": 23.8, "mean_absolute_difference_in_changes_between_members_as_percent_of_their_mean_size": 12.8}, "B2GP-PLYP-D3(BJ) against ωB97M-V": {"on_each_member's_sign": {"agree": 3, "disagree": 0}, "on_each_pair's_order": {"agree": 3, "disagree": 0}, "mean_difference": 0.22, "mean_absolute_difference_as_percent_of_the_mean_size": 15.9, "mean_absolute_difference_in_changes_between_members_as_percent_of_their_mean_size": 8.0}, "CCSD(T) against ωB97M-V": {"on_each_member's_sign": {"agree": 2, "disagree": 0}, "on_each_pair's_order": {"agree": 1, "disagree": 0}, "mean_difference": 0.105, "mean_absolute_difference_as_percent_of_the_mean_size": 8.7, "mean_absolute_difference_in_changes_between_members_as_percent_of_their_mean_size": 6.2}}}, {"quantity": "the threshold at 0 K of dissociative ionisation, in eV", "methods_and_checks": ["A threshold is the least energy that an electron has to bring for the parts at rest, with no barrier or resonance calculated, and a negative one means that the step gives out energy. Single points in PySCF, in a triple-zeta basis with diffuse functions (quadruple zeta for CCSD(T)), on ωB97X-D3(BJ) structures, with a shared spin–orbit shift and, unless the value is vertical, zero-point energy. A member may never have been made. Each ion has the lowest form that any start reached. Other isomers weren't searched for, and may lie lower. The check that follows covers only the members that are marked as within it. On 16 measured thresholds of dissociative ionisation (of halomethanes, three hydrides and three carbonyls), ωB97M-V is off by a mean of 0.25 eV (2.1%), which passes the limit of 3% that was set beforehand, as do its trends."], "members": [{"member": "e⁻ + WHEt5 → WHEt4⁺ (rearranged) + C2H5 + 2 e⁻ (X = Et)", "note": "WHEt5 has 1 further W–H contact at a bonding distance (2.16 Å). WHEt4⁺ has 1 stretched or broken W–H bond (3.07 Å). So this value isn't comparable with an intact ion's. The triplet of WHEt4⁺ lies too close to its singlet to be sure of its spin.", "ωB97M-V": 7.76, "PBE0-D3(BJ)": 7.47, "r²SCAN-D4": 7.33, "B2GP-PLYP-D3(BJ)": 7.63}, {"member": "e⁻ + WHF5 → WHF4⁺ + F + 2 e⁻ (X = F)", "ωB97M-V": 13.27, "PBE0-D3(BJ)": 13.18, "r²SCAN-D4": 13.36, "B2GP-PLYP-D3(BJ)": 13.22, "CCSD(T)": 13.25}, {"member": "e⁻ + WHCl5 → WHCl4⁺ + Cl + 2 e⁻ (X = Cl)", "ωB97M-V": 10.37, "PBE0-D3(BJ)": 10.37, "r²SCAN-D4": 10.38, "B2GP-PLYP-D3(BJ)": 10.32, "CCSD(T)": 10.33}], "agreement": {"margin": 0.05, "all methods": {"on_each_member's_sign": {"agree": 3, "disagree": 0}, "on_each_pair's_order": {"agree": 3, "disagree": 0}}, "PBE0-D3(BJ) against ωB97M-V": {"on_each_member's_sign": {"agree": 3, "disagree": 0}, "on_each_pair's_order": {"agree": 3, "disagree": 0}, "mean_difference": -0.127, "mean_absolute_difference_as_percent_of_the_mean_size": 1.2, "mean_absolute_difference_in_changes_between_members_as_percent_of_their_mean_size": 5.3}, "r²SCAN-D4 against ωB97M-V": {"on_each_member's_sign": {"agree": 3, "disagree": 0}, "on_each_pair's_order": {"agree": 3, "disagree": 0}, "mean_difference": -0.11, "mean_absolute_difference_as_percent_of_the_mean_size": 1.7, "mean_absolute_difference_in_changes_between_members_as_percent_of_their_mean_size": 9.4}, "B2GP-PLYP-D3(BJ) against ωB97M-V": {"on_each_member's_sign": {"agree": 3, "disagree": 0}, "on_each_pair's_order": {"agree": 3, "disagree": 0}, "mean_difference": -0.0767, "mean_absolute_difference_as_percent_of_the_mean_size": 0.7, "mean_absolute_difference_in_changes_between_members_as_percent_of_their_mean_size": 1.5}, "CCSD(T) against ωB97M-V": {"on_each_member's_sign": {"agree": 2, "disagree": 0}, "on_each_pair's_order": {"agree": 1, "disagree": 0}, "mean_difference": -0.03, "mean_absolute_difference_as_percent_of_the_mean_size": 0.3, "mean_absolute_difference_in_changes_between_members_as_percent_of_their_mean_size": 0.7}}}, {"quantity": "the threshold at 0 K of dissociative attachment, with the electron on what remains, in eV", "methods_and_checks": ["A threshold is the least energy that an electron has to bring for the parts at rest, with no barrier or resonance calculated, and a negative one means that the step gives out energy. Single points in PySCF, in a triple-zeta basis with diffuse functions (quadruple zeta for CCSD(T)), on ωB97X-D3(BJ) structures, with a shared spin–orbit shift and, unless the value is vertical, zero-point energy. A member may never have been made. Each ion has the lowest form that any start reached. Other isomers weren't searched for, and may lie lower. Thresholds of attachment aren't checked against measurements."], "members": [{"member": "e⁻ + WHEt5 → WHEt4⁻ + C2H5 (X = Et)", "note": "WHEt5 has 1 further W–H contact at a bonding distance (2.16 Å). The singlet of WHEt4⁻ lies too close to its triplet to be sure of its spin.", "ωB97M-V": 0.72, "PBE0-D3(BJ)": 0.86, "r²SCAN-D4": 0.88, "B2GP-PLYP-D3(BJ)": 1.03}, {"member": "e⁻ + WHF5 → WHF4⁻ + F (X = F)", "ωB97M-V": 1.85, "PBE0-D3(BJ)": 2.05, "r²SCAN-D4": 2.6, "B2GP-PLYP-D3(BJ)": 2.04, "CCSD(T)": 1.87}, {"member": "e⁻ + WHCl5 → WHCl4⁻ + Cl (X = Cl)", "note": "CCSD(T) is unsure, since its triples move it by 0.66 eV for this value.", "ωB97M-V": -1.18, "PBE0-D3(BJ)": -0.75, "r²SCAN-D4": -0.48, "B2GP-PLYP-D3(BJ)": -0.67, "CCSD(T)": -0.98}], "agreement": {"margin": 0.05, "all methods": {"on_each_member's_sign": {"agree": 3, "disagree": 0}, "on_each_pair's_order": {"agree": 3, "disagree": 0}}, "PBE0-D3(BJ) against ωB97M-V": {"on_each_member's_sign": {"agree": 3, "disagree": 0}, "on_each_pair's_order": {"agree": 3, "disagree": 0}, "mean_difference": 0.257, "mean_absolute_difference_as_percent_of_the_mean_size": 20.5, "mean_absolute_difference_in_changes_between_members_as_percent_of_their_mean_size": 9.6}, "r²SCAN-D4 against ωB97M-V": {"on_each_member's_sign": {"agree": 3, "disagree": 0}, "on_each_pair's_order": {"agree": 3, "disagree": 0}, "mean_difference": 0.537, "mean_absolute_difference_as_percent_of_the_mean_size": 42.9, "mean_absolute_difference_in_changes_between_members_as_percent_of_their_mean_size": 19.5}, "B2GP-PLYP-D3(BJ) against ωB97M-V": {"on_each_member's_sign": {"agree": 3, "disagree": 0}, "on_each_pair's_order": {"agree": 3, "disagree": 0}, "mean_difference": 0.337, "mean_absolute_difference_as_percent_of_the_mean_size": 26.9, "mean_absolute_difference_in_changes_between_members_as_percent_of_their_mean_size": 10.6}, "CCSD(T) against ωB97M-V": {"on_each_member's_sign": {"agree": 2, "disagree": 0}, "on_each_pair's_order": {"agree": 1, "disagree": 0}, "mean_difference": 0.11, "mean_absolute_difference_as_percent_of_the_mean_size": 7.3, "mean_absolute_difference_in_changes_between_members_as_percent_of_their_mean_size": 5.9}}}]}